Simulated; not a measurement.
{"formula": "GaAlP2", "space_group": "R3m", "property": "point defect", "of": {"defect": "Si on Ga's site"}, "method": {"name": "HSE06 supercell at one k-point, with the atoms held where r²SCAN left them after a search in PBEsol, and corrected for its size", "program": "VASP 6.6.1, with our DFT code for the band gap and the permittivities, and pydefect 0.10.1 for the correction", "known_error": "Twenty donors' levels were 0.13 eV from measured ones on average, but the eight deeper than 0.1 eV were 0.3 off and the worst 1.2."}, "notes": ["Charges from +1 to −1 were calculated, in a supercell of 48 atoms whose images lie 10.2 Å apart. There, at one mean-value k-point, away from Γ, VASP relaxed nine defect structures with PBEsol, and then, with r²SCAN, the best at each charge that the defect held. A relaxation stops, often at its first step in the second functional, once it is predicted to gain under 4 meV more in the first or 8 meV in the second, and that gain is counted. One that runs out of steps may have up to 50 meV left. The size correction (after Kumagai and Oba) uses a static permittivity of 10.4 to 10.5 by axis.", "Only the nearest neighbours are listed, so longer bonds may be left out.", "A shallow level's depth isn't the hybrid's own, since the model takes its mass and permittivity from the study in r²SCAN.", "The remaining notes are on the crystal's structure and ground state.", "The gap in r²SCAN is typically 20 to 30% too narrow, by our tests."], "caution": "Some of these results are doubtful; see the notes after them.", "values": {"host_band_gap_eV": 2.26, "stable_charges": [1, 0], "transition_levels": [{"charges": "+1/0", "above_valence_band_eV": 2.21, "below_conduction_band_eV": 0.05, "kind": "shallow donor"}]}, "structure": {"cell": {"a": 3.866, "c": 18.936}, "sites": [["Ga", "3a", 0, 0, 0], ["Al", "3a", 0, 0, 0.4997], ["P", "3a", 0, 0, 0.125], ["P", "3a", 0, 0, 0.6249]], "relaxed_in": "r²SCAN", "starting_structure": "a guess, made by putting other elements into another crystal's structure, and relaxing or resizing it with learned potentials"}, "ground_state": {"method": "r²SCAN", "program": "our DFT code", "energy_above_hull_meV_per_atom": 3, "magnetic_order": "none"}, "notes_on_the_results": {"notes": ["VASP then ran HSE06 on three of the defect's structures and on the perfect cell, with the atoms held. Those are the states that were stable in r²SCAN or might become so, and the hybrid hasn't tested any other charge. The valence-band top is the perfect cell's highest level, moved by r²SCAN's step from its k-point to the true top, and the gap of 2.3 eV is HSE06's by our DFT code.", "As the Fermi level rises through the gap, the defect's charge goes from +1 to 0. (+1/0) is shallow: no deeper state of its electron was found, and a hydrogen-like model with a calculated band mass of 0.42 free-electron masses binds it by roughly 0.053 eV. No negative state was found to be stable in the gap (though the crossing (+1/−1) lies only 0.13 eV inside the conduction band).", "Counting from the valence-band top, the study from r²SCAN's energies, in the same gap, has (+1/0) shallow, about 0.053 eV from the conduction-band bottom by a hydrogen-like model.", "At a charge of +1, it has 4 P at 2.28 Å, where Ga had 4 P at 2.37 Å.", "In HSE06 some of the charge is in a band at a charge of 0, so that state is left out.", "These further numbers aren't settled. A state at a charge of 0 isn't counted, since some of the charge is in a band. If it is counted, then by HSE06's own states, at +1, 0 and −1, (+1/0) lies 0.02 eV below the conduction-band bottom. The energy of so spread an electron depends on the cell. At its one k-point, the perfect crystal's lowest empty level lies 0.43 eV above the conduction-band bottom, and the electron gains up to 0.13 eV by exchange with itself."]}, "run_times": {"this_property": ["Our DFT code, r²SCAN single point (4 atoms, 108 k-points): 4 s on 4 vCPUs (AMD EPYC).", "Our DFT code, HSE06 single point with band energies (4 atoms, 108 k-points, bands at 1 k-point): 13 s on 16 vCPUs (AMD EPYC).", "Our DFT code, r²SCAN single point with band energies (4 atoms, 256 k-points, bands at 4 k-points): 3 s on 4 vCPUs (AMD EPYC).", "Our DFT code, r²SCAN DFPT Γ-point phonons, permittivity and Born charges with their ground state (4 atoms, 196 k-points, further k-points of its own for the field's response): 23 s on 4 vCPUs (AMD EPYC).", "pydefect, finite-size charge corrections, 10 runs: 2 s each on 4 vCPUs, summing to 20 s.", "Its runs, timed or not, include those on the perfect crystal, and the semilocal search for the defect's structures."]}}